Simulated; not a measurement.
{"formula": "ZrPtCu4", "space_group": "F-43m", "property": "relaxed structure and formation energy", "method": {"name": "r²SCAN", "program": "dft", "known_error": "On alloys and other crystals with few anions or none in our tests, it missed measured formation enthalpies by 0.05 eV per atom and volumes by 1.5% on average. Its competing phases and elements may have used one too. Put on one zero, their energies agreed within 0.13 meV per atom in nine of ten, but about one magnetic run in fifty ended in another state."}, "notes": ["A learned potential took the relaxation's first steps, and DFT finished it. No distortion of lower symmetry was looked for, except any that an order of spins or orbitals brings, so the crystal may be unstable against one.", "The values with spin–orbit coupling rest on a further run, with no atom moved. All the others leave it out.", "The hull is built from a list of measured and predicted phases of these elements, in the same method. Most of those were relaxed by a learned potential and then loosely by DFT, which in a few left the potential's cell as it was.", "In our tests the cohesive energies of 22 transition metals missed by 0.4 eV per atom on average, and a compound carries its elements' errors in proportion.", "The states at the Fermi level are averaged over about 0.1 eV.", "The formation energy is relative to ω-Zr (lower in r²SCAN than its usual form), fcc Pt and fcc Cu.", "Our list of phases has no other structure of this formula, so none was compared."], "values": {"formation_energy_eV_per_atom": -0.433, "energy_above_hull_meV_per_atom": 0, "cohesive_energy_eV_per_atom": 4.92, "band_gap_eV": 0.0, "states_at_fermi_level_per_eV_per_atom": 0.24, "unenhanced_sommerfeld_coefficient_mJ_per_K2_per_mol_of_atoms": 0.58, "density_g_per_cm3": 11.16, "volume_Å3_per_atom": 13.41, "magnetic_order": "none", "formation_energy_with_spin_orbit_eV_per_atom": -0.429, "band_gap_with_spin_orbit_eV": 0.0, "states_at_fermi_level_with_spin_orbit_per_eV_per_atom": 0.21, "dimensions_of_bonding": 3, "is_polar": false, "nearest_neighbours_Å": {"Cu–Cu": 2.41, "Pt–Cu": 2.84, "Zr–Cu": 2.84}, "neighbours": {"Zr": "12 Cu at 2.84 Å and 4 Pt at 2.97 Å", "Pt": "12 Cu at 2.84 Å and 4 Zr at 2.97 Å", "Cu": "6 Cu (3 at 2.41 and 3 at 2.43 Å), 3 Pt at 2.84 Å and 3 Zr at 2.84 Å [icosahedron]"}, "lowest_mixture_of_other_formulas": [{"formula": "Cu", "share_of_atoms": 0.667}, {"formula": "ZrPt", "space_group": "Cmcm", "share_of_atoms": 0.333, "formation_energy_eV_per_atom": -1.207, "structure_is_from": "the Materials Project"}], "energy_above_that_mixture_meV_per_atom": -31}, "structure": {"cell": {"a": 6.852}, "sites": [["Zr", "4a", 0, 0, 0], ["Pt", "4c", 0.25, 0.25, 0.25], ["Cu", "16e", 0.6244, 0.6244, 0.6244]], "relaxed_in": "r²SCAN", "before_relaxation": {"source": "a calculated one, made by putting other elements into a structure from the Materials Project or the Crystallography Open Database and relaxing it with the learned potential PET-OMat", "space_group": "F-43m", "cell": {"a": 6.899}, "sites": [["Zr", "4a", 0, 0, 0], ["Pt", "4c", 0.25, 0.25, 0.25], ["Cu", "16e", 0.6245, 0.6245, 0.6245]]}}, "notes_on_the_results": {"notes": ["The relaxed crystal is itself among the listed phases, one from Alexandria.", "No lower state came from starting with parallel or opposed spins.", "It has no gap, as the valence and conduction bands overlap, by at least 0.44 eV.", "With spin–orbit coupling it has no gap, as the valence and conduction bands overlap by at least 0.35 eV. Without it there is none, as they overlap by at least 0.44 eV. The two overlaps come from different k-points, so a change in them needn't all be the coupling's."]}, "run_times": {"relaxation_and_ground_state": ["The learned potential PET-MAD, first guess at the structure, which DFT may not use (6 atoms): 15 s on 4 vCPUs (Intel Xeon).", "r²SCAN single point, 9 runs: from 7 s (6 atoms, 432 k-points, light settings) to 32 s (12 atoms, 256 k-points, spin-polarised, light settings) on 4 vCPUs (AMD EPYC), summing to 2.0 min.", "r²SCAN relaxation (6 atoms, 8×8×8 k-mesh, 5 steps): 9 s on 4 vCPUs (AMD EPYC).", "r²SCAN single point with band energies, 4 runs (6 atoms, 8×8×8 k-mesh): from 8 s (bands at 6 k-points) to 22 s (bands at 298 k-points) on 4 vCPUs (AMD EPYC), summing to 56 s.", "r²SCAN single point with density of states (6 atoms, 6×6×6 k-mesh, 12×12×12 k-mesh for the density of states): 11 s on 4 vCPUs (AMD EPYC).", "r²SCAN+SOC single point with density of states (6 atoms, 6×6×6 k-mesh, 12×12×12 k-mesh for the density of states): 16 s on 16 vCPUs (AMD EPYC).", "r²SCAN+SOC single point with band energies (6 atoms, 6×6×6 k-mesh, bands at 8 k-points): 15 s on 4 vCPUs (AMD EPYC).", "Together these used 19 vCPU-minutes."]}}